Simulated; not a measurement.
{"formula": "Bi2GeO5", "space_group": "Cmc2_1", "property": "point defect", "of": {"defect": "interstitial O"}, "method": {"name": "r²SCAN supercell at one k-point, searched from several starting structures in PBEsol, relaxed in VASP, given its energies by single points in our DFT code, corrected for its size, and set against HSE06's band edges, with VASP's changes of energy in a larger supercell of 144 atoms", "program": "VASP 6.6.1 for the supercells' structures, with our DFT code for their energies, our DFT code for the band edges and the permittivity, and pydefect 0.10.1 for the correction", "known_error": "This sort of defect wasn't checked systematically, but donors' levels deeper than 0.1 eV were 0.4 eV from measured ones on average, and anion vacancies' 0.6 eV; formation energies were 0.5 eV off for Schottky and Frenkel pairs, nearly all in halides, and a like calculation of neutral oxygen vacancies was 0.8 eV off; those tests had no larger supercell. All those tests but the oxygen vacancies' had VASP's energies for the supercells, and not our DFT code's. The cells weren't relaxed again in our DFT code, which would usually change the energies only slightly."}, "notes": ["Charges from +4 to −2 were calculated, in a supercell of 64 atoms whose images lie 9.9 Å apart. There, at one mean-value k-point, away from Γ, VASP relaxed 65 defect structures with PBEsol, and then, with r²SCAN, the best at each charge that the defect held. A relaxation stops, often at its first step in the second functional, once it is predicted to gain under 4 meV more in the first or 8 meV in the second, and that gain is counted. One that runs out of steps may have up to 50 meV left. The size correction (after Kumagai and Oba) uses a static permittivity of 21 to 41 by axis.", "The remaining notes are on the crystal's structure and ground state.", "With spin–orbit coupling a gap in r²SCAN is usually too narrow, so it needn't be nearer the real one than the gap without."], "caution": "Some of these results are doubtful; see the notes after them.", "values": {"host_band_gap_eV": 3.76, "stable_charges": [2, 0, -2], "further_charges_may_be_stable": true, "transition_levels": [{"charges": "+2/0", "above_valence_band_eV": 0.77, "below_conduction_band_eV": 3.0}, {"charges": "0/-2", "above_valence_band_eV": 1.42, "below_conduction_band_eV": 2.34}], "formation_energy_with_fermi_level_at_valence_band_top_eV": {"+4": 1.33, "+3": 1.1, "+2": 0.95, "+1": 1.75, "0": 2.48, "-1": 4.23, "-2": 5.32}, "formation_energy_with_fermi_level_in_mid_gap_eV": 1.56, "growth_for_these_energies": {"favours_the_defect": "most", "chemical_potentials_from_elements_at_0_K_eV": {"O": -1.1}, "in_equilibrium_with": ["the phases into which the crystal would decompose, in its place", "O₂ gas at 1000 K and 1 bar"]}, "opposite_growth": {"chemical_potentials_from_elements_at_0_K_eV": {"O": -2.18}, "in_equilibrium_with": ["the phases into which the crystal would decompose, in its place", "elemental Bi", "solid Bi₄Ge₃O₁₂ from the Materials Project"], "adds_to_formation_energy_eV": 1.08}}, "structure": {"cell": {"a": 15.722, "b": 5.519, "c": 5.401}, "sites": [["Bi", "8b", 0.1684, 0.2193, 0], ["Ge", "4a", 0, 0.3138, 0.4578], ["O", "4a", 0, 0.4163, 0.7719], ["O", "8b", 0.0959, 0.1682, 0.4065], ["O", "8b", 0.2481, 0.0146, 0.7236]], "relaxed_in": "r²SCAN", "starting_structure": "a calculated one from the Materials Project"}, "ground_state": {"method": "r²SCAN", "program": "our DFT code", "energy_above_hull_meV_per_atom": 9, "magnetic_order": "none"}, "notes_on_the_results": {"notes": ["Aligned by the mean electrostatic potential, HSE06's valence-band top lies 0.54 eV below r²SCAN's, and its conduction-band bottom 0.26 eV above r²SCAN's, whose gap is 2.97 eV with the supercell's settings. These values leave out spin–orbit coupling, which narrows the ground state's gap by 0.27 eV. Unless it is said below, a deep level stays put while those edges move, so its depth changes by that edge's shift.", "The formation energies and levels are from single points in our DFT code with r²SCAN, at the same k-point, on the structures that VASP relaxed: the perfect cell's and the defect's at charges of +4, +3, +2, +1, 0, −1 and −2. The elements' energies are our DFT code's too, as the chemical potentials are. The structures, the spins, the orbitals that decide which states count, the changes in the larger supercell and the relaxation that follows a capture are VASP's. So are r²SCAN's own gap and band edges above.", "With r²SCAN, VASP also relaxed the states that are stable or nearly so in a larger supercell, of 144 atoms whose images lie 12.6 Å apart, and corrected them likewise. That changed their energies by +0.06 eV at +4, +0.06 eV at +3, +0.08 eV at +2, +0.06 eV at +1, +0.02 eV at 0, +0.02 eV at −1 and 0.00 eV at −2. The results include those changes, while the structures, the relaxation that follows a capture and any other state's energy are the first cell's. Counting from the valence-band top, the first cell alone gave (+2/0) at 0.79 eV; (0/−2) at 1.43 eV.", "The level (+2/0) takes more than one electron at once, but there the charge +1 lies 0.04 eV higher, so near that a negative U isn't shown. The level (0/−2) takes more than one electron at once (negative U), and there the charge −1 lies 0.33 eV higher.", "At a charge of −2, it has 2 Ge at 1.88 to 1.91 Å and 1 Bi at 2.50 Å, and one O atom has moved 0.7 Å away from it. At a charge of 0, it has 1 O at 1.49 Å and 1 Ge at 1.77 Å. At a charge of +2, it has 1 O at 1.42 Å.", "These energies put the crystal 9 meV per atom above its competing phases of other formulas, which is within the functional's error, so it is taken as level with them, which narrows the chemical potentials' range or fixes them. From its element at 0 K, whatever else that would form, it costs 1.10 eV less.", "At a charge of 0 the defect can capture an electron from the conduction-band bottom, which frees 2.01 eV. Its luminescence isn't settled, since with the atoms held the charge of −1 didn't stay on the defect, so these numbers are only for information. The atoms then move, by 8.9 amu^½ Å in mass-weighted distance, and give 2.37 eV to phonons, which is more than that, so it gives off no light. Of that relaxation, 0.20 eV is the correction for the cell's size, mostly for the ions' polarisation beyond it. The motion and its forces are only those within the cell. By the forces that set off that motion, the phonons' mean energy is 6 meV, and so the Huang–Rhys factor is 396. The two states' parabolas cross 0.01 eV up, which is the classical barrier to capture without light. Any error in HSE06's gap passes into these energies. This capture is at the level (0/−1), 1.75 eV above the valence-band top and 2.01 eV below the conduction-band bottom. That isn't among the levels above, since the state at a charge of −1 misses being stable by 0.33 eV where it comes nearest. In that state, with one unpaired electron and 82% of the atoms' spin on two O, it has 2 Ge at 1.92 to 2.05 Å and 1 O at 2.29 Å.", "At a charge of +4 at least one starting structure didn't settle, or rearranged the whole cell, and is left out.", "O₂ is taken as no richer than at 1000 K and 1 bar, and all else is at 0 K. With the Fermi level less than 1.10 eV below the conduction-band bottom its energy is below zero, so it would form until it had pushed the Fermi level back.", "At a charge of +4 and +3, where it isn't stable, the last carriers may be the band's own, which only so small a cell holds near the defect. Each charge's spin was chosen in PBEsol, at a k-point that splits degenerate levels, so a higher one may be the true one. Only its likeliest places were calculated, so a lower one may have been missed. Only the nearest neighbours are listed, so longer bonds may be left out. In such a compound of Bi, HSE06's gap may be too wide as well as too narrow, and the levels' depths err with it. The edges' error also passes into the formation energies of charged states, and of those with a shallow or localised carrier.", "The remaining notes are on the crystal's structure and ground state.", "Learned potentials relaxed some other structures of this formula and put them higher, and DFT didn't calculate them, so one may still be lower.", "Without spin–orbit coupling, a wide gap in r²SCAN of an oxide of Bi is typically within about 10% of the measured edge of absorption."]}, "run_times": {"this_property": ["Our DFT code, r²SCAN single point, 9 runs: from 21 s (65 atoms, 1 k-point, charged cell) to 39 s (65 atoms, 1 k-point, spin-polarised, charged cell) on 4 vCPUs (Intel Xeon), summing to 4.4 min.", "Our DFT code, HSE06 single point with band energies (16 atoms, 24 k-points, bands at 2 k-points): 41 s on 16 vCPUs (AMD EPYC).", "Our DFT code, r²SCAN single point with band energies (16 atoms, 100 k-points, bands at 4 k-points): 21 s on 4 vCPUs (AMD EPYC).", "Our DFT code, r²SCAN DFPT Γ-point phonons, permittivity and Born charges with their ground state (16 atoms, 36 k-points, further k-points of its own for the field's response): 37 s on 16 vCPUs (AMD EPYC).", "Our DFT code, r²SCAN DFPT Γ-point phonons with their ground state (16 atoms, 200 k-points): 93 s on 16 vCPUs (AMD EPYC).", "pydefect, finite-size charge corrections, 64 runs: 2 to 4 s each on 4 vCPUs (AMD EPYC), summing to 2.4 min.", "Its runs, timed or not, include those on the perfect crystal, and any on an element, but not those behind its hull of competing phases."]}}